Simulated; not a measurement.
{"formula": "Nb2Co5Ir", "space_group": "Amm2", "property": "relaxed structure and formation energy", "method": {"name": "r²SCAN", "program": "dft", "known_error": "On magnetic metals in our tests, it missed measured formation enthalpies by 0.08 eV per atom and volumes by 2% on average. Its competing phases and elements may have used any of our builds. Put on one zero, their energies agreed within 0.13 meV per atom in nine of ten, but about one magnetic run in fifty ended in another state."}, "notes": ["A learned potential took the relaxation's first steps, and DFT finished it. No distortion of lower symmetry was looked for, except any that an order of spins or orbitals brings, so the crystal may be unstable against one.", "The values with spin–orbit coupling rest on a further run, with no atom moved and the spins started along c. All the others leave it out.", "The hull is built from a list of measured and predicted phases of these elements, in the same method. Most of those were relaxed by a learned potential and then loosely by DFT, which in a few left the potential's cell as it was.", "In our tests the cohesive energies of 22 transition metals missed by 0.4 eV per atom on average, and a compound carries its elements' errors in proportion.", "The states at the Fermi level are averaged over about 0.1 eV.", "A label such as Nb1 counts that element's sites, in the structure's order.", "The formation energy is relative to bcc Nb, ferromagnetic fcc Co (lower in r²SCAN than its usual form) and fcc Ir.", "Our list of phases has no other structure of this formula, so none was compared.", "r²SCAN puts the magnetic metals Cr, Fe and Co too low in energy beside many of their compounds, so one that has been made can seem unstable, most of all where that element is among its competing phases. In our tests, the formation energies of CoSb, Co₂P, Zr₂Co, HfCo₂, FeGe, FeSi and Cr₃Si lay about 0.1 to 0.2 eV per atom above measured ones, but those of Pt's alloys with Cr or Fe (CrPt₃, FePt, FePt₃ and Fe₃Pt) lay about as far below.", "A non-collinear magnetic order, of which none was calculated, may be lower.", "r²SCAN can give a metal moments that are too large, or that the real one lacks, and can choose the wrong order."], "caution": "Some of these results are doubtful; see the notes after them.", "structure": {"cell": {"a": 4.229, "b": 5.284, "c": 9.06}, "sites": [["Nb", "2a", 0, 0, 0], ["Nb", "2b", 0.5, 0, 0.3298], ["Co", "2a", 0, 0, 0.5031], ["Co", "4d", 0, 0.2445, 0.7397], ["Co", "4e", 0.5, 0.2391, 0.5788], ["Ir", "2b", 0.5, 0, 0.8199]], "relaxed_in": "r²SCAN", "before_relaxation": {"source": "a calculated one from the Open Quantum Materials Database", "space_group": "Amm2", "cell": {"a": 4.195, "b": 5.267, "c": 9.042}, "sites": [["Nb", "2a", 0, 0, 0], ["Nb", "2b", 0.5, 0, 0.3284], ["Co", "2a", 0, 0, 0.5028], ["Co", "4d", 0, 0.2421, 0.7378], ["Co", "4e", 0.5, 0.2373, 0.5794], ["Ir", "2b", 0.5, 0, 0.8192]]}}, "values": {"formation_energy_eV_per_atom": -0.141, "energy_above_hull_meV_per_atom": 55, "cohesive_energy_eV_per_atom": 5.59, "band_gap_eV": 0.0, "states_at_fermi_level_per_eV_per_atom": 0.65, "unenhanced_sommerfeld_coefficient_mJ_per_K2_per_mol_of_atoms": 1.53, "density_g_per_cm3": 11.03, "volume_Å3_per_atom": 12.65, "magnetic_order": "antiferromagnetic", "kind_of_order_is_decided_in_this_method": true, "net_moment_μB_per_formula_unit": 0.0, "formation_energy_with_spin_orbit_eV_per_atom": -0.143, "band_gap_with_spin_orbit_eV": 0.0, "states_at_fermi_level_with_spin_orbit_per_eV_per_atom": 0.66, "dimensions_of_bonding": 3, "is_polar": true, "nearest_neighbours_Å": {"Co–Co": 2.5, "Co–Ir": 2.52, "Nb–Co": 2.56}, "neighbours": {"Nb1": "10 Co at 2.56 to 2.69 Å and 2 Ir at 2.67 Å [anticuboctahedron]", "Nb2": "10 Co at 2.59 to 2.66 Å and 2 Ir at 2.64 Å [anticuboctahedron]", "Co1": "8 Co (2 at 2.50, 4 at 2.56 and 2 at 2.74 Å) and 4 Nb (2 at 2.63 and 2 at 2.64 Å) [anticuboctahedron]", "Co2": "6 Co at 2.50 to 2.74 Å, 4 Nb (1 at 2.56, 2 at 2.64 and 1 at 2.69 Å) and 2 Ir at 2.58 Å [anticuboctahedron]", "Co3": "2 Ir at 2.52 and 2.72 Å, 6 Co at 2.53 to 2.76 Å and 4 Nb (1 at 2.59, 2 at 2.62 and 1 at 2.66 Å) [anticuboctahedron]", "Ir": "8 Co (2 at 2.52, 4 at 2.58 and 2 at 2.72 Å) and 4 Nb (2 at 2.64 and 2 at 2.67 Å) [anticuboctahedron]"}, "shortest_distances_of_other_pairs_Å": {"Nb–Nb": 3.66}, "lowest_mixture_of_other_formulas": [{"formula": "Co", "share_of_atoms": 0.625}, {"formula": "Nb3Ir", "space_group": "Pm-3n", "share_of_atoms": 0.25, "formation_energy_eV_per_atom": -0.487, "structure_is_from": "the Materials Project"}, {"formula": "NbIr", "space_group": "Cmcm", "share_of_atoms": 0.125, "formation_energy_eV_per_atom": -0.59}], "energy_above_that_mixture_meV_per_atom": 55}, "notes_on_the_results": {"notes": ["In its magnetic order, a distortion strains the crystal by up to 0.5% and shifts atoms by up to 0.03 Å, which is averaged out in the structure that is given."]}, "run_times": {"relaxation_and_ground_state": ["The learned potential PET-OMat, first guess at the structure, which DFT may not use (8 atoms): 10 s on 4 vCPUs (Intel Xeon).", "r²SCAN single point, 2 runs (8 atoms, spin-polarised): 51 s (336 k-points, light settings) and 52 s (96 k-points) on 4 vCPUs (Intel Xeon).", "r²SCAN single point (16 atoms, 180 k-points, spin-polarised, light settings): 4.1 min on 16 vCPUs (Intel Xeon).", "r²SCAN relaxation, 6 runs (spin-polarised): from 21 s (8 atoms, 360 k-points, 6 steps) to 84 s (16 atoms, 480 k-points, 4 steps) on 16 vCPUs (Intel Xeon), summing to 4.6 min.", "r²SCAN single point, 13 runs (8 atoms, light settings): from 12 s (336 k-points) to 47 s (336 k-points, spin-polarised) on 4 vCPUs (Intel Xeon), summing to 6.4 min.", "r²SCAN single point, 18 runs (spin-polarised): from 16 s (16 atoms, 168 k-points, light settings) to 76 s (16 atoms, 480 k-points) on 16 vCPUs (Intel Xeon), summing to 10 min.", "r²SCAN single point with band energies (16 atoms, 480 k-points, bands at 312 k-points, spin-polarised): 2.9 min on 16 vCPUs (Intel Xeon).", "r²SCAN single point with density of states (16 atoms, 96 k-points, 768-point k-mesh for the density of states, spin-polarised): 51 s on 16 vCPUs (Intel Xeon).", "r²SCAN+SOC single point with density of states (16 atoms, 96 k-points, 768-point k-mesh for the density of states): 3.3 min on 16 vCPUs (Intel Xeon).", "Together these used 7.5 vCPU-hours."]}}